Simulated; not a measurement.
{"formula": "CaFeGe2O6", "space_group": "C2/c", "property": "vacancy", "of": {"defect": "Ca vacancy", "charge": 0}, "method": {"name": "r²SCAN+U (U = 2.5 eV on Fe) supercell, relaxed in a fixed cell", "program": "dft", "known_error": ""}, "notes": ["Only the neutral defect was calculated, though in a crystal with a gap a charged one may cost less.", "The remaining notes are on the crystal's structure and ground state.", "In our tests on oxides, the gap in r²SCAN with a U missed measured ones by 0.5 eV on average, and was about as often too wide as too narrow.", "r²SCAN+U can choose the wrong magnetic order, or give one to a crystal that really has none."], "structure": {"cell": {"a": 10.187, "b": 9.056, "c": 5.434, "beta": 103.83}, "sites": [["Ca", "4e", 0, 0.1948, 0.25], ["Fe", "4e", 0, 0.588, 0.25], ["Ge", "8f", 0.2139, 0.0985, 0.7714], ["O", "8f", 0.1117, 0.4053, 0.142], ["O", "8f", 0.1323, 0.258, 0.652], ["O", "8f", 0.1427, 0.0332, 0.0233]], "relaxed_in": "r²SCAN+U (U = 2.5 eV on Fe)", "starting_structure": "a calculated one from the Materials Project"}, "values": {"formation_energy_with_its_atom_put_in_its_element_eV": null, "element_as": null, "change_of_net_moment_muB": null}, "ground_state": {"method": "r²SCAN+U", "program": "dft", "energy_above_hull_meV_per_atom": 6, "magnetic_order": "antiferromagnetic"}, "notes_on_the_results": {"notes": ["Its energy isn't settled. It changes how the orbitals are filled over 5.0 Å away, so the supercell has left the crystal's state. In a supercell of 80 atoms that repeats every 10.3 Å, the calculation gave 5.88 eV for the vacancy, against fcc Ca (space group Fm-3m). The vacancy is set against the supercell relaxed without it, which lies 0.04 eV under the undistorted crystal. The cell's net moment changed by 2.00 μB. A lone vacancy's energy in this crystal may be very different, so nothing here counts as a value. A learned potential (PET-OMat) gave DFT its first guess. Two further starting structures for DFT had a new bond between two of the vacancy's anions. One of those gave the lowest form, though those anions moved apart again. Its lead over the other forms may include the crystal's own gain."]}, "run_times": {"this_property": ["The learned potential PET-OMat, relaxations of a supercell with a vacancy (79 atoms, 1 defect position): 1.9 min on 16 vCPUs (AMD EPYC).", "r²SCAN+U relaxation in a fixed cell, 10 runs (6 k-points, spin-polarised): from 2.6 min (79 atoms, 12 steps) to 9.5 min (79 atoms, 15 steps) on 16 vCPUs (Intel Xeon), summing to 53 min.", "r²SCAN+U single point, 5 runs (spin-polarised): from 27 s (40 atoms, 12 k-points) to 6.7 min (80 atoms, 3×3×3 k-mesh) on 16 vCPUs (Intel Xeon), summing to 14 min.", "Together these used 18 vCPU-hours.", "Its runs, timed or not, include those on the perfect crystal, but not any shared ones behind its element's energy."]}}